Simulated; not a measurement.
{"formula": "Na2Mn(SO4)2·4H2O", "space_group": "P2_1/c", "property": "relaxed structure and formation energy", "method": {"name": "r²SCAN+U (U = 1.7 eV on Mn)", "program": "dft", "known_error": "On oxides and halides with a U in our tests, it missed measured formation enthalpies by 0.03 eV per atom and volumes by 1% on average. Its competing phases and elements may have used any of our builds. Put on one zero, their energies agreed within 0.13 meV per atom in nine of ten, but about one magnetic run in fifty ended in another state."}, "notes": ["The hull is built from a list of measured and predicted phases of these elements, in the same method. Most of those were relaxed by a learned potential and then loosely by DFT, which in a few left the potential's cell as it was.", "The energies of the metals with a U, and of O₂, F₂ and Cl₂, each have a shift that is fitted to measured formation enthalpies.", "The formation energy leaves out zero-point energy, which matters with so much hydrogen.", "A label such as H1 counts that element's sites, in the structure's order.", "The formation energy is relative to bcc Na, Mn's fitted energy, H₂ molecules, orthorhombic S₈ and O₂'s fitted energy.", "Our list of phases has no other structure of this formula, so none was compared.", "In our tests on oxides of divalent Mn or Ni, the gap in r²SCAN with a U was mostly too narrow, by up to 1.8 eV.", "r²SCAN+U can choose the wrong magnetic order, or give one to a crystal that really has none."], "caution": "Some of these results are doubtful; see the notes after them.", "structure": {"cell": {"a": 5.479, "b": 8.338, "c": 11.187, "beta": 99.38}, "sites": [["Na", "4e", 0.1213, 0.0752, 0.3652], ["Mn", "2a", 0, 0, 0], ["H", "4e", 0.2439, 0.7173, 0.0142], ["H", "4e", 0.2212, 0.6426, 0.3363], ["H", "4e", 0.2375, 0.0448, 0.8112], ["H", "4e", 0.3366, 0.7066, 0.6386], ["S", "4e", 0.3806, 0.2089, 0.6364], ["O", "4e", 0.1261, 0.5421, 0.3281], ["O", "4e", 0.1862, 0.7216, 0.5789], ["O", "4e", 0.2148, 0.0833, 0.5785], ["O", "4e", 0.3259, 0.1353, 0.0743], ["O", "4e", 0.3556, 0.2242, 0.767], ["O", "4e", 0.3559, 0.6682, 0.8691]], "relaxed_in": "r²SCAN+U (U = 1.7 eV on Mn)", "before_relaxation": {"source": "a measured one from the Crystallography Open Database", "space_group": "P2_1/c", "cell": {"a": 5.542, "b": 8.345, "c": 11.228, "beta": 100.17}, "sites": [["Na", "4e", 0.129, 0.0723, 0.3627], ["Mn", "2a", 0, 0, 0], ["H", "4e", 0.223, 0.71, 0.0222], ["H", "4e", 0.232, 0.635, 0.3423], ["H", "4e", 0.235, 0.0421, 0.812], ["H", "4e", 0.3331, 0.712, 0.6416], ["S", "4e", 0.3729, 0.2079, 0.6356], ["O", "4e", 0.1302, 0.5412, 0.3323], ["O", "4e", 0.1849, 0.7178, 0.5828], ["O", "4e", 0.2085, 0.0832, 0.5782], ["O", "4e", 0.3189, 0.1386, 0.0721], ["O", "4e", 0.3472, 0.2259, 0.764], ["O", "4e", 0.3685, 0.6673, 0.8679]]}}, "values": {"formation_energy_eV_per_atom": -1.554, "energy_above_hull_meV_per_atom": 0, "band_gap_eV": 4.46, "gap_is_direct": true, "least_direct_gap_eV": 4.46, "density_g_per_cm3": 2.4, "volume_Å3_per_atom": 10.08, "magnetic_order": "ferromagnetic", "kind_of_order_is_decided_in_this_method": false, "net_moment_μB_per_formula_unit": 5.0, "dimensions_of_bonding": 3, "is_polar": false, "nearest_neighbours_Å": {"H–O": 0.98, "S–O": 1.47, "Mn–O": 2.16, "Na–O": 2.36}, "neighbours": {"Na": "6 O at 2.36 to 2.54 Å [NaO₆ octahedron, angles 75 to 113°]", "Mn": "6 O (2 at 2.16, 2 at 2.18 and 2 at 2.22 Å) [MnO₆ octahedron, angles 86 to 94°]", "H1, H2 and H4": "1 O at 0.98 Å, facing 1 O at 1.76 to 1.87 Å (O–H···O 161 to 170°)", "H3": "1 O at 0.99 Å, facing 1 O at 1.73 Å (O–H···O 164°)", "S": "4 O at 1.47 to 1.50 Å", "O1 and O2": "2 H at 0.98 to 0.99 Å (104 to 108° apart), 1 Mn at 2.18 to 2.22 Å and 1 Na at 2.37 to 2.54 Å", "O3": "1 S at 1.47 Å and 2 Na at 2.36 and 2.43 Å", "O4": "1 S at 1.48 Å and 1 Mn at 2.16 Å (S–O–Mn 137°)", "O5 and O6": "1 S at 1.49 to 1.50 Å and 1 Na at 2.40 to 2.47 Å"}, "shortest_distances_of_other_pairs_Å": {"Na–Na": 3.71, "Na–Mn": 3.95}, "lowest_mixture_of_other_formulas": [{"formula": "Na2Mn(SO4)2·2H2O", "space_group": "P2_1/c", "share_of_atoms": 0.76, "formation_energy_eV_per_atom": -1.7, "structure_is_from": "the Materials Project"}, {"formula": "H2O", "space_group": "Cmc2_1", "share_of_atoms": 0.24, "formation_energy_eV_per_atom": -1.094, "structure_is_from": "the Materials Project"}], "energy_above_that_mixture_meV_per_atom": 0}, "measured": ["Measured at 293 K: a = 5.542 Å, b = 8.345 Å, c = 11.228 Å and β = 100.17° (RSC Advances, 2020; COD 7240119). The relaxed volume is 1.4% smaller. In the measured cell, the relaxed fractional coordinates put every atom but H within 0.08 Å of its measured place, and every H within 0.17 Å. A measured place of H is often rough, above all where it was found with X-rays, which hardly see H and put it too near the atom that it is bonded to.", "Measured: volume 10.22 Å³/atom (293 K, diffraction)."], "notes_on_the_results": {"notes": ["DFT reaches this structure both by itself and after a learned potential has taken the relaxation's first steps. No distortion of lower symmetry was looked for, except any that an order of spins or orbitals brings, so the crystal may be unstable against one.", "The lowest orders that were compared lie within 1 meV per magnetic atom of each other, so in this method the crystal would order only below about 10 K, if at all, unless other pairs of spins couple more strongly.", "Through its 6 O, Na shares an edge with 1 Na, and corners with 2 Mn and 4 S. Through its 6 O, Mn shares corners with 4 Na and 2 S. Through its 4 O, S shares corners with 4 Na and 1 Mn.", "The relaxed crystal is itself among the listed phases, and the Materials Project or the COD lists a sample in its space group.", "The magnetic order is undecided, since the lowest states are too close to rank with confidence.", "The gap depends on the order: in r²SCAN+U and on the same k-points, another state, with opposed spins and no net moment, has a gap that is 0.11 eV wider.", "Occupations of the d shells' natural orbitals, out of 1 for each spin, with U = 1.7 eV on Mn: Mn, majority 1.00 × 4, 0.99 and minority 0.08 × 2, 0.02 × 2, 0.01.", "The band gap is direct, at Γ. Both edges of the gap belong to the majority spin."]}, "run_times": {"relaxation_and_ground_state": ["The learned potential PET-OMat, first guess at the structure, which DFT may not use (50 atoms): 13 s on 4 vCPUs (Intel Xeon).", "r²SCAN+U single point, 12 runs (spin-polarised): from 11 s (50 atoms, 24 k-points, light settings) to 57 s (100 atoms, 15 k-points, light settings) on 16 vCPUs (AMD EPYC), summing to 4.9 min.", "r²SCAN+U relaxation, 2 runs (50 atoms, 16 k-points, spin-polarised): 24 s (6 steps) and 31 s (8 steps) on 16 vCPUs (AMD EPYC).", "r²SCAN+U single point with band energies, 2 runs (50 atoms, 84 k-points, spin-polarised): 38 s (bands at 11 k-points) and 68 s (bands at 75 k-points) on 16 vCPUs (AMD EPYC).", "Together these used 2.0 vCPU-hours."]}}